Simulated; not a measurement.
{"formula": "Rb4GeSiS6", "space_group": "Cm", "property": "Bader charges", "method": {"name": "r²SCAN+rVV10, with Bader's analysis of the density", "program": "our DFT code", "known_error": "In our tests on over 100 crystals, our DFT code's and VASP's mean charges of an element differed by 0.01 e in the median, and by about 0.3 e at most, in perchlorates, where our DFT code's match a calculation with all the electrons."}, "notes": ["Sites are numbered by element in the order of the structure's list, and are given only where an element's atoms differ by 0.05 e or more.", "A Bader charge is not an oxidation state: in a salt it's usually smaller, and in an alloy it also counts how the atoms share the space.", "Our own script averages the atoms' charges, and gives any maximum of the density on a bond between two like atoms of a non-metal or metalloid to those atoms.", "The remaining notes are on the crystal's structure and ground state.", "The gap in r²SCAN+rVV10 is typically 20 to 30% too narrow, by our tests."], "values": {"mean_charges_e": {"Rb": 0.83, "Ge": 1.42, "Si": 2.67, "S": -1.23}, "charges_of_unlike_sites_e": {"S1": -1.45, "S2": -1.44, "S3": -1.05, "S4": -1.07, "S5": -1.2}, "mean_basin_volumes_Å3": {"Rb": 28.7, "Ge": 13.3, "Si": 6.0, "S": 36.6}}, "structure": {"cell": {"a": 13.233, "b": 6.842, "c": 9.531, "beta": 124.89}, "sites": [["Rb", "2a", 0, 0, 0], ["Rb", "2a", 0.163, 0, 0.724], ["Rb", "2a", 0.3842, 0, 0.5462], ["Rb", "2a", 0.7752, 0, 0.1757], ["Ge", "2a", 0.6974, 0, 0.5452], ["Si", "2a", 0.4621, 0, 0.18], ["S", "2a", 0.2893, 0, 0.1367], ["S", "2a", 0.4677, 0, 0.9668], ["S", "2a", 0.6912, 0, 0.766], ["S", "2a", 0.8755, 0, 0.5858], ["S", "4b", 0.0746, 0.2593, 0.3556]], "relaxed_in": "r²SCAN+rVV10", "starting_structure": "a calculated one from the Open Quantum Materials Database"}, "ground_state": {"method": "r²SCAN+rVV10", "program": "our DFT code", "energy_above_hull_meV_per_atom": 1, "magnetic_order": "none"}, "notes_on_the_results": {"notes": ["The remaining notes are on the crystal's structure and ground state.", "The crystal's relaxation began in space group P1 with 12 atoms in the primitive cell, and ended within 0.03 Å of the higher symmetry of space group Cm."]}, "run_times": {"this_property": ["Our DFT code, r²SCAN+rVV10 single point with Bader charges (12 atoms, 120 k-points): 36 s on 16 vCPUs (Intel Xeon)."]}}